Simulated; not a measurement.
{"material": "amorphous InGaZnO₄", "defect": "H in place of O", "method": "These results are calculated by density functional theory, in the hybrid HSE06 unless a key names another functional. The film is modelled by 6 periodic cells, with no surface, which were chosen from 8 for a low energy and a wide gap. First the learned potential PET-MAD-S 1.6 quenched them from the melt at about 60 K/ps, with springs to keep hot anions from pairing. r²SCAN then aged each by keeping whichever of over 100 local disturbances lowered it, and r²SCAN+rVV10 relaxed it to zero stress. Plain r²SCAN then relaxed its atoms once more. Each site is a random O atom of a cell. The film only relaxes about the defect, and isn't melted or annealed with it, so an impurity that was there during growth may be bonded otherwise. Our plane-wave PAW DFT code relaxed each charge at fixed volume and spin, first in r²SCAN (500 eV) from distorted starts and from the neighbouring charges' structures, and then in HSE06 (450 eV) from the best of those, at the k-point (¼, ¼, ¼), with Γ too for the band edges. Spin–orbit coupling and zero-point motion are left out. Charged cells have Kumagai and Oba's correction, and vertical levels that of Gake et al., both in our own code, with the film's dielectric constants from perturbation theory in r²SCAN, at Γ in one to three of its cells.", "known_error": "In our tests, mostly on vacancies, H and main-group guests in oxides and nitrides, a site's thermodynamic level in HSE06 moved by 0.05 eV in VASP at the same structures (root mean square), by 0.2 in a cell four times as large, and by 0.2 with 60% more starts, which moved a mean of six sites by 0.1. Most hardly moved, and a few by 1 eV or more. Those starts moved HSE06's vertical levels by 0.4 eV, and formation energies in both HSE06 and r²SCAN by 0.2, apart from two sites in Si₃N₄. Where we compared them, HSE06's gaps of such cells lay from about 1.5 eV under measured ones (SiO₂ and AlN) to about 1 over (Nb₂O₅), so whether a level near an edge is in a real film's gap isn't settled.", "check_against_measurements": "In HSE06, eleven vertical levels in amorphous oxides were 0.9 eV from measured absorption, photoemission and detrapping energies (root mean square), which misses our bar of 0.6, though an absorption also has the attraction that these leave out. The error in a change was 1.2 eV, against 2.1 for predicting none. HSE06's thermodynamic levels in two silicate glasses failed against redox potentials in melts: under 80% of pairs were in order, and changes were worse than predicting none. A melt compensates each charge and these cells don't, and the errors follow the defect's charge, by about 1 eV for each unit.", "definitions": "A level is the Fermi level at which two relaxed charges are equal in energy, whatever barrier lies between them. A vertical level keeps the atoms of its first charge, and has no attraction between electron and hole. Each method's edges are its own highest filled and lowest empty levels of the same cell with nothing added. They can be tail states, and they and the film's own traps can lie on the miscoordinated atoms that a fast quench leaves. U is the level at which a charge gains an electron less that at which it loses one. It is given only at sites where every carrier is on or beside the defect, so its mean needn't be the difference of the mean levels. A carrier counts as spread if under about half of it lies in a sphere of 15 atoms' volume. So small a cell can't hold a shallow, hydrogen-like state. A state with no unpaired electron is spin-restricted. Each method has its own state of each charge, which is the lowest that it found, except that one with a spread carrier has to be 0.7 eV lower to count, and one with a carrier trapped elsewhere 0.5 eV. Charges that weren't tried can be lower, as the film itself can trap further carriers. A bond is any contact within 0.45 Å of the covalent radii's sum that no third atom bridges at over 80°. Formation energies have the Fermi level at the method's own valence edge, and exchange atoms with H₂ molecules and O₂ molecules. They leave out what the glass itself gained, where undoing the defect shows a gain. An atom's spin or share is that in its Voronoi cell.", "charges_tried": ["+1", "0", "−1"], "site": "5 of 6", "place_angstrom": [2.48, 11.25, 4.87], "bonds_of_the_O_that_was_there_in_r2scan": "Ga at 1.90, Ga at 1.92, Zn at 2.13, In at 2.25 Å", "the_host_cells_atoms_by_number_of_bonds_in_r2scan": {"Ga": {"4": 8, "5": 6, "6": 1}, "In": {"5": 9, "6": 6}, "O": {"3": 26, "4": 33, "5": 1}, "Zn": {"4": 9, "5": 6}}, "structure_before_relaxing_made_from_the_r2scan_host": {"lattice_angstrom": [[10.6, -0.059, 0.395], [-0.066, 11.175, 0.141], [0.393, 0.138, 10.858]], "positions_angstrom": {"Ga1": [1.38, 1.58, 4.5], "Ga2": [7.53, 7.0, 7.79], "Ga3": [9.62, 3.79, 11.62], "Ga4": [6.83, 8.03, 1.94], "Ga5": [9.24, 5.79, 5.77], "Ga6": [1.79, 3.6, 10.09], "Ga7": [7.7, 9.01, 9.91], "Ga8": [8.9, 9.95, 2.84], "Ga9": [10.63, 9.94, 10.48], "Ga10": [6.16, 10.02, 4.34], "Ga11": [10.18, 0.3, 7.82], "Ga12": [4.55, 5.73, 8.02], "Ga13": [0.6, 0.94, 1.08], "Ga14": [3.79, 7.86, 2.95], "Ga15": [2.96, 10.73, 3.1], "In16": [4.74, 8.88, 8.29], "In17": [4.04, 1.18, 6.01], "In18": [5.61, 6.95, 5.17], "In19": [6.97, 5.19, 2.85], "In20": [2.23, 6.42, 6.03], "In21": [8.05, 1.34, 9.71], "In22": [6.56, 4.03, 5.97], "In23": [4.73, 2.64, 8.94], "In24": [10.04, 5.07, 8.82], "In25": [2.7, 0.05, 8.93], "In26": [8.59, 1.82, 3.44], "In27": [10.65, 8.45, 7.77], "In28": [0.81, 7.82, 3.64], "In29": [9.82, 7.12, 0.9], "In30": [0.23, 4.5, 3.02], "O31": [0.6, 2.84, 11.37], "O32": [8.21, 6.08, 9.19], "O33": [2.21, 4.14, 2.46], "O34": [0.51, 6.43, 2.05], "O35": [0.88, 3.6, 8.49], "O36": [1.32, 8.24, 10.39], "O37": [10.33, 5.34, 10.89], "O38": [8.12, 6.76, 2.06], "O39": [5.58, 7.15, 3.04], "O40": [2.74, 2.77, 5.14], "O41": [0.54, 1.57, 6.31], "O42": [2.83, 6.67, 3.99], "O43": [5.39, 4.55, 9.18], "O44": [3.86, 10.44, 7.25], "O45": [8.47, 1.33, 7.61], "O46": [1.84, 1.09, 2.49], "O47": [6.68, 8.7, 5.5], "O48": [3.15, 2.37, 10.46], "O49": [8.86, 3.96, 2.55], "O50": [7.97, 11.05, 4.67], "O51": [1.2, -0.35, -0.07], "O52": [6.78, 8.56, 8.34], "O53": [3.13, 1.77, 7.86], "O54": [9.65, 8.81, 4.06], "O55": [5.58, 0.54, 4.77], "O56": [8.51, 3.34, 10.25], "O57": [6.19, 5.92, 7.02], "O58": [2.16, 9.14, 2.52], "O59": [5.65, 2.38, 6.96], "O60": [4.06, 10.01, 10.06], "O61": [4.07, 7.58, 6.56], "O62": [4.29, 9.35, 4.07], "O63": [10.51, 2.56, 4.36], "O64": [3.48, 7.29, 1.2], "O65": [7.12, 10.67, 10.28], "O66": [7.86, 2.65, 5.19], "O67": [10.95, 5.73, 5.14], "O68": [5.98, 4.92, 0.96], "O69": [9.68, 0.44, 2.34], "O70": [9.35, 9.18, 1.2], "O71": [4.34, 11.2, 1.99], "O72": [1.4, 8.38, 5.66], "O73": [4.21, 7.08, 9.25], "O74": [0.95, 6.62, 7.83], "O75": [9.0, 7.33, 6.73], "O76": [7.11, 1.85, 1.99], "O77": [5.32, 4.84, 4.45], "O78": [6.61, 8.07, 11.09], "O79": [1.01, 10.21, 8.31], "O80": [9.51, 10.02, 7.08], "O81": [9.87, 11.61, 9.85], "O82": [7.02, 9.69, 2.68], "O83": [9.47, 8.56, 9.65], "O84": [2.6, 5.19, 10.42], "O85": [4.55, 2.83, 2.53], "O86": [6.02, 1.85, 10.33], "O87": [9.13, 4.42, 7.02], "O88": [7.72, 5.6, 4.8], "O89": [3.25, 4.88, 7.04], "Zn90": [2.38, 8.95, 0.52], "Zn91": [7.26, 0.97, 6.08], "Zn92": [7.14, 4.77, 10.0], "Zn93": [3.66, 4.05, 3.83], "Zn94": [3.07, 9.4, 5.75], "Zn95": [8.57, 9.28, 5.63], "Zn96": [1.99, 3.18, 6.99], "Zn97": [5.28, 6.62, 10.97], "Zn98": [5.12, -0.26, 0.12], "Zn99": [5.55, 1.21, 2.92], "Zn100": [2.28, 5.76, 1.36], "Zn101": [5.82, 2.95, 1.01], "Zn102": [2.97, 2.49, 1.53], "Zn103": [9.54, 2.65, 6.36], "Zn104": [2.14, 6.77, 9.43], "H105": [2.48, 11.25, 4.87]}}, "gap_in_hse06_ev": 2.5, "gap_in_r2scan_ev": 1.34, "levels": [{"charges": "+1/0", "above_valence_edge_in_hse06_ev": null, "below_conduction_edge_in_hse06_ev": null, "notes_on_hse06": ["Here there is no value, as a carrier is spread over the cell at charge 0."]}, {"charges": "0/−1", "above_valence_edge_in_hse06_ev": null, "below_conduction_edge_in_hse06_ev": null, "notes_on_hse06": ["Here there is no value, as a carrier is spread over the cell at charge 0 and −1."]}], "states_in_hse06": [{"charge": "+1", "unpaired_electrons": 0, "lowest_of_the_charges_tried_at_fermi_levels": "throughout the gap", "formation_energy_in_hse06_ev": 1.3, "formation_energy_in_r2scan_ev": 2.36, "correction_included_in_hse06_ev": 0.05, "bonds_of_the_added_H": "Ga at 1.70 Å", "unpaired_electrons_tried_in_either_method": [0], "starts": {"HSE06": 2, "r²SCAN": 6}, "largest_force_ev_per_angstrom": 0.021, "relaxed_positions_of_atoms_that_moved_over_0.15_angstrom": {"Ga15": [2.98, 10.65, 2.93], "In17": [4.18, 1.21, 6.07], "O40": [2.84, 2.61, 5.12], "O45": [8.62, 1.47, 7.74], "O50": [7.75, 11.17, 4.91], "O55": [5.22, 0.53, 4.48], "O62": [4.11, 9.42, 3.99], "O69": [9.72, 0.4, 2.5], "O71": [4.31, 11.11, 1.79], "Zn91": [7.38, 1.1, 6.31], "Zn98": [5.13, -0.3, -0.05], "Zn99": [5.51, 1.15, 2.68], "H105": [2.03, 11.17, 4.84]}}, {"charge": "0", "unpaired_electrons": 1, "carriers": "some spread over the cell", "bonds_of_the_added_H": "Ga at 1.66 Å", "atoms_with_most_spin": [{"atom": "In22", "spin": 0.04, "from_the_added_atom_angstrom": 6.3, "bonds": "O at 2.03, O at 2.11, O at 2.17, O at 2.19, O at 2.28 Å"}], "unpaired_electrons_tried_in_either_method": [1], "starts": {"HSE06": 4, "r²SCAN": 11}, "largest_force_ev_per_angstrom": 0.017, "relaxed_positions_of_atoms_that_moved_over_0.15_angstrom": {"Ga15": [2.98, 10.65, 2.89], "In17": [4.19, 1.21, 6.07], "O40": [2.83, 2.59, 5.12], "O44": [3.83, 10.45, 7.09], "O45": [8.62, 1.47, 7.75], "O50": [7.76, 11.18, 4.91], "O55": [5.22, 0.53, 4.46], "O58": [2.05, 9.11, 2.42], "O59": [5.79, 2.31, 6.97], "O62": [4.08, 9.44, 3.98], "O69": [9.73, 0.4, 2.5], "O71": [4.34, 11.08, 1.77], "Zn91": [7.38, 1.1, 6.32], "Zn93": [3.73, 3.91, 3.8], "Zn98": [5.12, -0.3, -0.08], "Zn99": [5.53, 1.13, 2.66], "H105": [1.92, 11.15, 4.85]}}, {"charge": "−1", "unpaired_electrons": 0, "carriers": "some spread over the cell", "bonds_of_the_added_H": "Ga at 1.63 Å", "other_minima": [{"uncorrected_energy_over_this_in_hse06_ev": 0.67, "unpaired_electrons": 2}], "unpaired_electrons_tried_in_either_method": [0, 2], "starts": {"HSE06": 2, "r²SCAN": 12}, "largest_force_ev_per_angstrom": 0.039, "relaxed_positions_of_atoms_that_moved_over_0.15_angstrom": {"Ga10": [6.16, 10.16, 4.4], "Ga15": [2.97, 10.65, 2.86], "In17": [4.2, 1.21, 6.06], "O40": [2.82, 2.57, 5.11], "O44": [3.81, 10.45, 7.08], "O45": [8.61, 1.47, 7.76], "O50": [7.77, 11.18, 4.92], "O55": [5.23, 0.54, 4.44], "O58": [2.03, 9.12, 2.41], "O59": [5.79, 2.29, 6.98], "O60": [4.02, 9.97, 9.91], "O62": [4.05, 9.45, 3.98], "O69": [9.74, 0.4, 2.51], "O71": [4.35, 11.05, 1.76], "Zn91": [7.37, 1.09, 6.33], "Zn93": [3.73, 3.9, 3.81], "Zn98": [5.12, -0.3, -0.11], "Zn99": [5.54, 1.12, 2.64], "H105": [1.82, 11.13, 4.84]}}]}